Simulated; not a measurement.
{"formula": "SrSi7P10", "space_group": "P1", "property": "quasiparticle band gap", "method": {"name": "G₀W₀ from r²SCAN, without phonons or spin–orbit coupling, but for the values that name the coupling", "program": "dft", "known_error": "In our tests on 44 semiconductors without heavy atoms, none an oxide, G₀W₀ from r²SCAN missed the measured band gap by 0.15 eV on average, and was more often too wide."}, "notes": ["For the gap with spin–orbit coupling, each band edge is moved as the coupling moves it in r²SCAN.", "The DFT code gives the quasiparticle levels, and our own scripts extrapolate them in plane waves and k-points and interpolate them onto a denser mesh of k-points.", "Coordinates of k are in the reciprocal axes of the conventional cell."], "caution": "Some of these results are doubtful; see the notes after them.", "values": {"band_gap_eV": 1.5, "gap_type": "indirect", "valence_top_at": "zone-boundary point k = (0.5, −0.5, 0.5)", "conduction_bottom_at": "zone-boundary point k = (0, 0, 0.5)", "least_direct_gap_eV": 1.62, "least_direct_gap_at": "zone-boundary point k = (0.5, −0.5, 0.5)", "numerical_error_eV": 0.07, "quasiparticle_weight_at_valence_top": 0.75, "quasiparticle_weight_at_conduction_bottom": 0.79, "gap_between_the_same_states_in_r²SCAN_eV": 1.0, "gap_between_the_same_states_with_bare_exchange_eV": 6.2, "band_gap_with_spin_orbit_eV": 1.5, "least_direct_gap_with_spin_orbit_eV": 1.62}, "structure": {"cell": {"a": 6.185, "b": 8.095, "c": 8.193, "alpha": 106.77, "beta": 99.14, "gamma": 105.19}, "sites": [["Sr", "1a", -0.0001, 0.0031, 0.0009], ["Si", "1a", 0.0431, 0.8233, 0.4481], ["Si", "1a", 0.2342, 0.5837, 0.0865], ["Si", "1a", 0.4197, 0.2963, 0.7406], ["Si", "1a", 0.4875, 0.6384, 0.5226], ["Si", "1a", 0.5702, 0.0096, 0.363], ["Si", "1a", 0.6662, 0.3803, 0.1713], ["Si", "1a", 0.9501, 0.4617, 0.6196], ["P", "1a", 0.1027, 0.3513, 0.8182], ["P", "1a", 0.2136, 0.7252, 0.6468], ["P", "1a", 0.28, 0.092, 0.4569], ["P", "1a", 0.3508, 0.4269, 0.2509], ["P", "1a", 0.443, 0.8462, 0.081], ["P", "1a", 0.5452, 0.1608, 0.9139], ["P", "1a", 0.6722, 0.5546, 0.7285], ["P", "1a", 0.7579, 0.9046, 0.5586], ["P", "1a", 0.8392, 0.2518, 0.3473], ["P", "1a", 0.9161, 0.6389, 0.1644]], "relaxed_in": "r²SCAN", "starting_structure": "a calculated one from the Open Quantum Materials Database"}, "ground_state": {"method": "r²SCAN", "program": "dft", "energy_above_hull_meV_per_atom": 0, "band_gap_eV": 1.0, "magnetic_order": "none"}, "notes_on_the_results": {"notes": ["Those differ slightly, which adds to the error of any difference between the runs, and can by itself fail a check.", "On 16 k-points, with the screening and the empty bands cut off at 100 eV, G₀W₀'s gap is an unconverged 1.38 eV. Extrapolating the mesh, from 8 and 16 points, changes that by +0.01 eV. Extrapolating the basis, by runs with harder PAW files and cutoffs of up to 260 eV on a coarser mesh, and by a remainder that is fitted to higher cutoffs in small cells, changes it by +0.10 eV. The numerical error is about ±0.07 eV, mostly from the basis.", "Spin–orbit coupling changes r²SCAN's gap by under 0.02 eV."]}, "run_times": {"this_property": ["G₀W₀@r²SCAN quasiparticle energies with their ground state, 2 runs (18 atoms, 876 bands, 100 eV screening cutoff): 15 s (2 k-points) and 71 s (8 k-points) on 4 vCPUs (AMD EPYC).", "G₀W₀@r²SCAN quasiparticle energies with their ground state (18 atoms, 16 k-points, 876 bands, 100 eV screening cutoff): 44 s on 16 vCPUs (AMD EPYC).", "G₀W₀@r²SCAN quasiparticle energies with their ground state, 2 runs (18 atoms, 2 k-points): 1.9 min (940 bands, 105 eV screening cutoff) and 7.7 min (1,808 bands, 165 eV screening cutoff) on 4 vCPUs (AMD EPYC).", "G₀W₀@r²SCAN quasiparticle energies with their ground state (18 atoms, 2 k-points, 3,534 bands, 260 eV screening cutoff): 22 min on 16 vCPUs (AMD EPYC).", "r²SCAN single point with band energies, 2 runs (18 atoms, 36 k-points): 18 s (bands at 1 k-point) and 22 s (bands at 6 k-points) on 4 vCPUs (AMD EPYC).", "r²SCAN+SOC single point with band energies (18 atoms, 36 k-points, with a search for the band edges over many further k-points): 23 s on 16 vCPUs (AMD EPYC).", "Together these used 6.9 vCPU-hours."]}}